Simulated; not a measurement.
{"formula": "BaMg4Cu", "space_group": "Pmma", "property": "electric field gradients and quadrupole couplings", "method": {"name": "r²SCAN", "program": "dft", "known_error": "In our tests on 74 crystals, 83 quadrupole couplings of various elements lay typically 10% from the measured ones, and within 25% four times in five, though small ones can be far off."}, "notes": ["The gradients are for atoms at rest. Vzz is the tensor's principal value of largest size. A coupling is the size of eQVzz/h, for the isotope's tabulated quadrupole moment Q (Stone, IAEA, INDC(NDS)-0833, 2021). A site's number counts its element's sites in the structure's order."], "caution": "Some of these results are doubtful; see the notes after them.", "structure": {"cell": {"a": 8.936, "b": 4.31, "c": 8.22}, "sites": [["Ba", "2e", 0.25, 0, 0.4125], ["Mg", "2a", 0, 0, 0], ["Mg", "2f", 0.25, 0.5, 0.0453], ["Mg", "4j", 0.0706, 0.5, 0.7299], ["Cu", "2e", 0.25, 0, 0.8262]], "relaxed_in": "r²SCAN", "starting_structure": "a calculated one from the Alexandria database"}, "values": {"sites": {"Ba": {"Vzz_1e21_V_per_m2": -3.67, "asymmetry": 0.25, "isotope": "137Ba", "quadrupole_coupling_size_MHz": 21.0, "highest_NQR_line_MHz": 10.6}, "Mg1": {"Vzz_1e21_V_per_m2": -1.7, "asymmetry": 0.1, "isotope": "25Mg", "quadrupole_coupling_size_MHz": 8.2, "highest_NQR_line_MHz": 2.46}, "Mg2": {"Vzz_1e21_V_per_m2": -0.32, "asymmetry": 0.58, "isotope": "25Mg", "quadrupole_coupling_size_MHz": 1.56, "highest_NQR_line_MHz": 0.443}, "Mg3": {"Vzz_1e21_V_per_m2": 0.78, "asymmetry": 0.28, "isotope": "25Mg", "quadrupole_coupling_size_MHz": 3.77, "highest_NQR_line_MHz": 1.11}, "Cu": {"Vzz_1e21_V_per_m2": -1.1, "asymmetry": 0.82, "Vzz_axis": "along a", "isotope": "63Cu", "quadrupole_coupling_size_MHz": 5.84, "highest_NQR_line_MHz": 3.23}}}, "ground_state": {"method": "r²SCAN", "program": "dft", "energy_above_hull_meV_per_atom": 34, "magnetic_order": "none"}, "notes_on_the_results": {"notes": ["At Cu, a coarser mesh of k-points changes the gradient by 8%.", "By Löwdin's projections, Cu's d orbitals hold 9.86 electrons, and dxy + dx²−y² − (dxz + dyz)/2 − dz² is 0.00, with z along the axis of Vzz. These counts move charge from anions to cations, so they compare only between sites with like neighbours, and to about 0.03 electron. A positive imbalance makes Vzz more positive, but uneven p orbitals, which aren't counted, often outweigh it.", "At Ba, Mg1, Mg2 and Mg3, a coarser mesh of k-points may change the gradient by up to a quarter, or by 0.04 × 10²¹ V/m² where it is small.", "Where the asymmetry is near 1, Vzz's sign and axis say little."]}, "run_times": {"this_property": ["r²SCAN single point with electric field gradients, 2 runs (12 atoms): 13 s (300 k-points) and 20 s (600 k-points) on 16 vCPUs (AMD EPYC).", "r²SCAN single point (12 atoms, 300 k-points): 12 s on 16 vCPUs (AMD EPYC).", "Together these used 12 vCPU-minutes."]}}